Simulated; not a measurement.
{"formula": "Lu3TaO7", "space_group": "C222_1", "property": "phonon spectrum", "method": {"name": "harmonic phonons by finite displacements in r²SCAN", "program": "Our DFT code for the forces and phonopy 4.13 for the interpolation, with our own scripts for the force constants and sums", "known_error": "In our tests of r²SCAN, 11 of 136 crystals with a measured structure had an imaginary mode, and in 7 crystals whose lowest mode was at 20i to 73i cm⁻¹, VASP's lay within 9 cm⁻¹ of it."}, "notes": ["The force constants are from frozen waves at 6 distinct wavevectors, on a superlattice that is at least 12 Å across.", "The LO–TO splitting is from Born charges and ε∞ found by perturbation theory in our DFT code with r²SCAN.", "The optical frequencies at Γ are without the shift of the longitudinal modes.", "The zone's boundary is listed only where a wave doubles the cell.", "The dispersion's lines are in the reciprocal axes of the conventional cell, and run from Γ up to the wave that doubles the primitive cell. A point with * is interpolated, which is least sure for the lowest branches, and can make a real mode imaginary. At ζ = 0 the longitudinal modes have their shift for that direction.", "A negative frequency is an imaginary one.", "Wavevectors q are in the reciprocal axes of the conventional cell. After ≡ comes the shortest equivalent one.", "The values leave out spin–orbit coupling.", "The remaining notes are on the crystal's structure and ground state.", "In a wide-gap oxide of Ti, V, Nb, Ta, Mo or W, the gap in r²SCAN is typically 0 to 15% below the measured edge of absorption, by our tests.", "With spin–orbit coupling a gap in r²SCAN is usually too narrow, so it needn't be nearer the real one than the gap without."], "caution": "Some of these results are doubtful; see the notes after them.", "structure": {"cell": {"a": 7.437, "b": 10.325, "c": 7.306}, "sites": [["Lu", "4a", 0.0393, 0, 0], ["Lu", "8c", 0.2321, 0.2675, 0.7595], ["Ta", "4a", 0.5028, 0, 0], ["O", "4b", 0, 0.1291, 0.25], ["O", "4b", 0, 0.5727, 0.25], ["O", "4b", 0, 0.8596, 0.25], ["O", "8c", 0.1794, 0.3698, 0.0477], ["O", "8c", 0.2075, 0.3763, 0.475]], "relaxed_in": "r²SCAN", "starting_structure": "a calculated one from the Materials Project"}, "values": {"has_imaginary_modes": true, "most_imaginary_frequency_cm-1": -12, "most_imaginary_at": "q = (1, 0, 0) ≡ (0, 1, 0)", "highest_frequency_cm-1": 913, "optical_frequencies_at_gamma_cm-1": [66, 79, 83, 87, 89, 94, 99, 114, 116, 120, 124, 130, 134, 150, 151, 152, 160, 169, 172, 172, 195, 200, 217, 231, 247, 251, 267, 287, 287, 294, 298, 308, 309, 311, 320, 330, 339, 358, 368, 381, 395, 399, 401, 413, 435, 436, 464, 480, 481, 489, 493, 524, 536, 545, 580, 591, 633, 691, 697, 710, 738, 813, 912], "highest_longitudinal_frequency_at_gamma_cm-1": 913, "frequencies_at_zone_boundary_cm-1": {"q = (1, 0, 0) ≡ (0, 1, 0)": [-12, 76, 80, 82, 85, 89, 91, 91, 94, 98, 102, 107, 108, 121, 126, 126, 139, 147, 155, 171, 172, 178, 189, 193, 200, 218, 224, 241, 272, 274, 289, 296, 303, 308, 319, 325, 338, 341, 343, 352, 352, 358, 371, 376, 386, 389, 423, 452, 454, 459, 491, 501, 504, 521, 548, 549, 589, 591, 629, 653, 677, 710, 738, 751, 813, 908], "q = (1/2, 1/2, 0)": [41, 52, 64, 65, 67, 77, 84, 94, 100, 104, 105, 110, 113, 123, 130, 138, 146, 151, 158, 163, 165, 175, 179, 191, 208, 214, 243, 245, 261, 269, 279, 290, 294, 309, 318, 320, 328, 339, 340, 347, 360, 361, 380, 384, 400, 430, 432, 439, 441, 462, 470, 494, 507, 519, 533, 547, 567, 612, 622, 633, 694, 702, 728, 759, 813, 910], "q = (1/2, 1/2, 1/2)": [51, 51, 69, 69, 80, 80, 94, 94, 103, 103, 111, 111, 126, 126, 131, 131, 153, 153, 167, 167, 176, 176, 182, 182, 186, 186, 238, 238, 268, 268, 281, 281, 307, 307, 322, 322, 327, 327, 348, 348, 366, 366, 388, 388, 412, 412, 436, 436, 451, 451, 476, 476, 504, 504, 536, 536, 604, 604, 636, 636, 709, 709, 724, 724, 872, 872], "q = (1, 0, 1/2) ≡ (0, 1, 1/2)": [59, 59, 86, 86, 89, 89, 92, 92, 97, 97, 105, 105, 118, 118, 131, 131, 149, 149, 176, 176, 178, 178, 184, 184, 192, 192, 225, 225, 263, 263, 306, 306, 306, 306, 318, 318, 337, 337, 342, 342, 354, 354, 390, 390, 395, 395, 445, 445, 452, 452, 482, 482, 507, 507, 542, 542, 603, 603, 655, 655, 700, 700, 720, 720, 872, 872], "q = (0, 0, 1/2)": [63, 63, 67, 67, 78, 78, 99, 99, 107, 107, 111, 111, 113, 113, 139, 139, 149, 149, 158, 158, 170, 170, 182, 182, 195, 195, 233, 233, 274, 274, 296, 296, 306, 306, 315, 315, 327, 327, 351, 351, 370, 370, 383, 383, 418, 418, 437, 437, 449, 449, 472, 472, 501, 501, 533, 533, 593, 593, 612, 612, 719, 719, 726, 726, 876, 876]}, "dispersion_cm-1": {"(ζ, 0, 0)": {"ζ = 0": [0, 0, 0, 66, 79, 83, 87, 89, 94, 99, 114, 120, 120, 124, 130, 134, 150, 151, 152, 161, 169, 172, 194, 195, 200, 217, 231, 247, 254, 267, 287, 287, 294, 299, 309, 311, 320, 325, 330, 357, 368, 381, 395, 397, 401, 413, 428, 436, 464, 469, 480, 481, 489, 517, 536, 545, 580, 583, 591, 670, 691, 697, 738, 746, 813, 913], "ζ = 1/2*": [29, 40, 57, 69, 71, 82, 90, 94, 100, 109, 111, 116, 118, 123, 125, 128, 141, 144, 147, 169, 172, 178, 183, 189, 208, 217, 239, 247, 272, 272, 274, 292, 295, 300, 315, 322, 329, 343, 346, 347, 352, 361, 379, 386, 407, 421, 429, 430, 447, 465, 472, 494, 507, 516, 535, 549, 567, 612, 616, 659, 678, 705, 738, 744, 813, 910], "ζ = 1": [-12, 76, 80, 82, 85, 89, 91, 91, 94, 98, 102, 107, 108, 121, 126, 126, 139, 147, 155, 171, 172, 178, 189, 193, 200, 218, 224, 241, 272, 274, 289, 296, 303, 308, 319, 325, 338, 341, 343, 352, 352, 358, 371, 376, 386, 389, 423, 452, 454, 459, 491, 501, 504, 521, 548, 549, 589, 591, 629, 653, 677, 710, 738, 751, 813, 908]}, "(0, ζ, 0)": {"ζ = 0": [0, 0, 0, 66, 79, 83, 87, 89, 94, 99, 114, 116, 124, 124, 130, 134, 150, 152, 155, 160, 169, 172, 173, 196, 211, 222, 231, 247, 251, 267, 287, 292, 298, 307, 309, 311, 320, 330, 339, 358, 360, 368, 382, 399, 401, 413, 435, 436, 464, 473, 481, 489, 493, 524, 530, 536, 545, 580, 626, 633, 697, 710, 738, 759, 813, 912], "ζ = 1/2*": [29, 49, 63, 76, 83, 88, 92, 96, 102, 105, 106, 111, 112, 119, 122, 124, 134, 139, 153, 161, 172, 182, 186, 197, 208, 214, 231, 244, 256, 271, 283, 289, 306, 311, 316, 320, 331, 342, 348, 351, 356, 360, 370, 382, 395, 399, 439, 444, 450, 473, 487, 491, 498, 526, 537, 548, 560, 586, 626, 643, 690, 710, 738, 754, 814, 910], "ζ = 1": [-12, 76, 80, 82, 85, 89, 91, 91, 94, 98, 102, 107, 108, 121, 126, 126, 139, 147, 155, 171, 172, 178, 189, 193, 200, 218, 224, 241, 272, 274, 289, 296, 303, 308, 319, 325, 338, 341, 343, 352, 352, 358, 371, 376, 386, 389, 423, 452, 454, 459, 491, 501, 504, 521, 548, 549, 589, 591, 629, 653, 677, 710, 738, 751, 813, 908]}, "(0, 0, ζ)": {"ζ = 0": [0, 0, 0, 67, 79, 83, 87, 91, 94, 99, 116, 116, 120, 124, 130, 137, 150, 151, 152, 160, 169, 172, 172, 195, 200, 217, 239, 251, 267, 283, 287, 294, 298, 307, 308, 311, 320, 330, 339, 358, 361, 381, 395, 398, 399, 413, 432, 435, 436, 464, 480, 486, 493, 504, 524, 545, 580, 591, 599, 633, 691, 710, 737, 765, 813, 912], "ζ = 1/4*": [36, 37, 62, 69, 79, 83, 91, 91, 102, 103, 114, 115, 116, 117, 131, 141, 141, 153, 159, 163, 164, 174, 179, 189, 193, 210, 230, 244, 276, 280, 287, 293, 303, 305, 318, 318, 320, 332, 335, 356, 363, 379, 385, 393, 406, 419, 428, 442, 443, 455, 476, 481, 497, 503, 526, 541, 586, 592, 601, 626, 700, 714, 732, 748, 838, 903], "ζ = 1/2": [63, 63, 67, 67, 78, 78, 99, 99, 107, 107, 111, 111, 113, 113, 139, 139, 149, 149, 158, 158, 170, 170, 182, 182, 195, 195, 233, 233, 274, 274, 296, 296, 306, 306, 315, 315, 327, 327, 351, 351, 370, 370, 383, 383, 418, 418, 437, 437, 449, 449, 472, 472, 501, 501, 533, 533, 593, 593, 612, 612, 719, 719, 726, 726, 876, 876]}}, "density_of_states": {"bin_width_cm-1": 50, "percent_of_modes": [2, 11, 13, 11, 4, 7, 11, 8, 6, 6, 5, 2, 4, 2, 5, 0, 1, 1, 1], "percent_imaginary": "<0.1"}, "mean_frequency_cm-1": null, "zero_point_energy_meV_per_atom": null, "vibrational_entropy_J_per_K_mol_atoms": null, "isochoric_heat_capacity_J_per_K_mol_atoms": null}, "ground_state": {"method": "r²SCAN", "program": "our DFT code", "energy_above_hull_meV_per_atom": 14, "magnetic_order": "none"}, "notes_on_the_results": {"notes": ["There are imaginary modes at 1 of the 6 wavevectors that were calculated. The lowest calculated mode is 12i cm⁻¹ at the zone-boundary point q = (1, 0, 0) ≡ (0, 1, 0). It has 65% of its kinetic energy on Lu and 33% on O. O moves furthest. So the crystal would probably distort at 0 K, unless zero-point motion prevents it. Heat can make such a structure stable, which harmonic phonons can't show.", "The sums over the modes don't count as values, since they need every mode to be real. With every imaginary mode taken as a real one of the same size, the sums over the zone give a mean frequency of 328 cm⁻¹, a zero-point energy of 61.0 meV per atom, and at 298 K an entropy of 22.7 and a heat capacity of 19.7 J/(K·mol of atoms). The lowest gap in the spectrum runs from 670 to 676 cm⁻¹.", "The remaining notes are on the crystal's structure and ground state.", "Another structure of this formula, one built by analogy with a form of Er₃TaO₇, in space group P-1, lies 6 meV per atom below the crystal."]}, "run_times": {"this_property": ["Our DFT code, r²SCAN single point (22 atoms, 4×4×4 k-mesh): 39 s on 4 vCPUs (AMD EPYC).", "Our DFT code, r²SCAN single point, 157 runs: from 14 s (22 atoms, 4×4×4 k-mesh) to 57 s (44 atoms, 32 k-points) on 16 vCPUs (AMD EPYC), summing to 85 min.", "Our DFT code, r²SCAN DFPT permittivity and Born charges with their ground state (22 atoms, 36 k-points, further k-points of its own for the field's response): 60 s on 4 vCPUs (AMD EPYC 9R45).", "phonopy, phonon spectrum and thermal properties from given force constants (22 atoms): 4 s on 4 vCPUs (AMD EPYC).", "phonopy, phonon density of states from given force constants (22 atoms): 2 s on 4 vCPUs (AMD EPYC).", "phonopy, phonon dispersion from given force constants (22 atoms): 1 s on 4 vCPUs (AMD EPYC).", "Together these used 23 vCPU-hours."]}}